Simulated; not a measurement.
{"formula": "K3OCl", "space_group": "Pnma", "property": "relaxed structure and formation energy", "method": {"name": "r²SCAN+rVV10", "program": "dft", "known_error": "On compounds with a large volume per atom in our tests, it missed measured formation enthalpies by 0.06 eV per atom and volumes by 1.7% on average. Its competing phases and elements may have used one too. Put on one zero, their energies agreed within 0.13 meV per atom in nine of ten, but about one magnetic run in fifty ended in another state."}, "notes": ["A learned potential took the relaxation's first steps, and DFT finished it. No distortion of lower symmetry was looked for, except any that an order of spins or orbitals brings, so the crystal may be unstable against one.", "The hull is built from a list of measured and predicted phases of these elements, in the same method. Most of those were relaxed by a learned potential and then loosely by DFT, which in a few left the potential's cell as it was.", "A label such as K1 counts that element's sites, in the structure's order.", "The formation energy is relative to bcc K, O₂ molecules and Cl₂ molecules.", "The gap in r²SCAN+rVV10 is typically 20 to 30% too narrow, by our tests."], "structure": {"cell": {"a": 7.265, "b": 10.146, "c": 7.09}, "sites": [["K", "4c", 0.022, 0.25, 0.0721], ["K", "8d", 0.2082, 0.0383, 0.7069], ["O", "4a", 0, 0, 0], ["Cl", "4c", 0.4532, 0.25, 0.9876]], "relaxed_in": "r²SCAN+rVV10", "before_relaxation": {"source": "a calculated one from the Materials Project", "space_group": "Pnma", "cell": {"a": 7.312, "b": 10.23, "c": 7.162}, "sites": [["K", "4c", 0.0234, 0.25, 0.0683], ["K", "8d", 0.2044, 0.0361, 0.7038], ["O", "4a", 0, 0, 0], ["Cl", "4c", 0.4545, 0.25, 0.9914]]}}, "values": {"formation_energy_eV_per_atom": -1.62, "energy_above_hull_meV_per_atom": 23, "cohesive_energy_eV_per_atom": 3.01, "band_gap_eV": 1.48, "gap_is_direct": true, "least_direct_gap_eV": 1.48, "density_g_per_cm3": 2.14, "volume_Å3_per_atom": 26.13, "magnetic_order": "none", "dimensions_of_bonding": 3, "is_polar": false, "nearest_neighbours_Å": {"K–O": 2.59, "K–Cl": 3.15}, "neighbours": {"K1": "2 O at 2.59 Å (156° apart) and 2 Cl at 3.16 and 3.19 Å [KO₂Cl₂, with angles of 91, 101, 110 and 156°]", "K2": "2 O at 2.60 and 2.61 Å (154° apart) and 3 Cl (1 at 3.15, 1 at 3.43 and 1 at 3.51 Å) [KO₂Cl₃ square pyramid]", "O": "6 K (2 at 2.59, 2 at 2.60 and 2 at 2.61 Å)", "Cl": "8 K at 3.15 to 3.51 Å"}, "shortest_distances_of_other_pairs_Å": {"K–K": 3.63}, "lowest_mixture_of_other_formulas": [{"formula": "K2O", "space_group": "Fm-3m", "share_of_atoms": 0.6, "formation_energy_eV_per_atom": -1.214, "structure_is_from": "the Materials Project"}, {"formula": "KCl", "space_group": "Fm-3m", "share_of_atoms": 0.4, "formation_energy_eV_per_atom": -2.288, "structure_is_from": "the Materials Project"}], "energy_above_that_mixture_meV_per_atom": 23}, "notes_on_the_results": {"notes": ["Only estimates put some other structures of this formula higher, so one may still be lower. They rest on stored DFT results in the DFT code's r²SCAN, shifted by a fit to the scale of the DFT code's r²SCAN+rVV10. Only the shift depends on structures that a learned potential relaxed. The nearest are in space groups Amm2 and Pm, and are estimated to lie about 5 and 20 meV per atom higher.", "The relaxed crystal is itself among the listed phases, one from the Materials Project, and the Materials Project or the COD lists a sample in its space group.", "No moments survive from a start with parallel spins.", "The band gap is direct, at Γ."]}, "run_times": {"relaxation_and_ground_state": ["r²SCAN+rVV10 single point (20 atoms, 24 k-points, spin-polarised): 25 s on 4 vCPUs (AMD EPYC).", "r²SCAN+rVV10 single point (20 atoms, 72 k-points): 8 s on 16 vCPUs (AMD EPYC).", "r²SCAN+rVV10 relaxation (20 atoms, 24 k-points, 5 steps): 13 s on 16 vCPUs (AMD EPYC).", "r²SCAN+rVV10 single point with band energies (20 atoms, 24 k-points, bands at 42 k-points): 11 s on 16 vCPUs (AMD EPYC).", "r²SCAN+rVV10 single point with band energies (20 atoms, 24 k-points, bands at 4 k-points): 17 s on 4 vCPUs (AMD EPYC).", "Together these used 11 vCPU-minutes."]}}